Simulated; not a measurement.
{"formula": "Nb2VRu", "space_group": "P4/mmm", "property": "orbital make-up of the electronic states", "method": {"name": "r²SCAN, with Löwdin's projections of the states", "program": "our DFT code", "known_error": "In our tests on 61 crystals, our DFT code and VASP agreed within 0.05 eV on a centre and 1 point on a share nine times in ten, but another choice of orbitals often changes a share by 10 to 60% of itself, and typically moves a centre by 0.1 eV, or by 0.3 for an early metal's d and 0.7 for a metal's p."}, "notes": ["Our DFT code projects the states on free atoms' orbitals, made orthogonal by Löwdin's method, and our own script averages over energy, so counts and shares are approximate.", "A shell's centre is the mean energy of the middle 80% of its filled states, over all its element's atoms, and its marks are the means around their 10% and 90% points. Its count includes its share of the bonds, so a formally empty shell has one too.", "Energies are from the Fermi level, and states are counted down to −12 eV, or −17 for Nb 4d and V 3d. A shell may have gaps between its marks, so its centre is a mean and needn't be a level. Weight in a distant band can pull a mark far out, and the centre too.", "Densities of states are of both spins, and are converged to about 5%, except beside narrow peaks and in dips. Those at the Fermi level are averaged over about 0.1 eV, so beside a steep edge they take in its tail.", "The rest of the states lies in shells that aren't named, such as most elements' outer s, or in no orbital, as between the atoms. Most metals' empty p shells aren't projected on, so their neighbours' counts and shares take in part of that weight."], "structure": {"cell": {"a": 3.14, "c": 6.35}, "sites": [["Nb", "2g", 0, 0, 0.2461], ["V", "1c", 0.5, 0.5, 0], ["Ru", "1d", 0.5, 0.5, 0.5]], "relaxed_in": "r²SCAN", "starting_structure": "a calculated one from the Alexandria database"}, "values": {"filled_shells": {"Nb 4d": {"electrons_per_atom": 4.2, "centre_eV": -2.46, "lower_mark_eV": -4.4, "upper_mark_eV": -0.7}, "V 3d": {"electrons_per_atom": 3.9, "centre_eV": -1.44, "lower_mark_eV": -3.3, "upper_mark_eV": -0.4}, "Ru 4d": {"electrons_per_atom": 7.3, "centre_eV": -3.12, "lower_mark_eV": -4.5, "upper_mark_eV": -1.2}}, "states_at_the_fermi_level_per_eV_per_atom": 0.56, "mean_states_per_eV_per_atom_in_ranges_from_the_fermi_level": {"−1.5 to 0 eV": 1.08, "−0.3 to 0 eV": 0.57, "0 to 0.3 eV": 0.68, "0 to 1.5 eV": 0.87}, "shares_at_the_fermi_level_percent": {"V 3d": 41, "Nb 4d": 30, "Ru 4d": 18, "the rest": 12}, "states_at_the_fermi_level_per_eV_per_atom_of_its_element": {"Nb 4d": 0.34, "V 3d": 0.9, "Ru 4d": 0.39}}, "ground_state": {"method": "r²SCAN", "program": "our DFT code", "energy_above_hull_meV_per_atom": 25, "magnetic_order": "none"}, "notes_on_the_results": {"notes": ["Within 1.5 eV of the Fermi level the density of states, per eV and atom and averaged over about 0.1 eV, is highest (1.44) at the upper end of that range. Within 1.5 eV of the Fermi level it is lowest (0.52) at +0.35 eV."]}, "run_times": {"this_property": ["Our DFT code, r²SCAN single point with density of states (4 atoms, 726 k-points, 4,851-point k-mesh for the density of states): 18 s on 4 vCPUs (AMD EPYC)."]}}